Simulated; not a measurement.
{"formula": "Zn2SeS", "space_group": "R3m", "property": "shifts of the vibrations at Γ with pressure", "method": {"name": "harmonic modes at Γ, from force constants by perturbation theory in r²SCAN, in cells with 2% less and more volume, with the shape and atoms relaxed", "program": "The DFT code, with our own scripts for the modes and their slopes", "known_error": "In our tests on 14 insulators without moments, half of 62 measured slopes, all under 10 cm⁻¹ per GPa, were met within 0.4, and nine in ten within 1.1."}, "notes": ["A Grüneisen parameter is −d ln ν/d ln V, and a slope is that times the frequency over the bulk modulus, both at zero pressure and 0 K.", "In our tests, two codes' Grüneisen parameters differed by up to 0.15 for lines above 170 cm⁻¹, and mostly by up to 0.4 for those from 90 to 150, and none under 90 was compared. For a line near 90 cm⁻¹ that pressure softens fast, they were −5.9 and −4.4.", "Polar modes are taken at their transverse frequencies.", "The remaining notes are on the crystal's structure and ground state.", "The gap in r²SCAN is typically 20 to 30% too narrow, by our tests."], "values": {"highest_mode_slope_cm-1_per_GPa": 6.3, "highest_mode_gruneisen_parameter": 1.48, "least_gruneisen_parameter_of_modes_from_50_cm-1": -1.1, "modes": [{"frequency_cm-1": 63, "symmetry": "E", "allowed_in": "Raman and infrared", "gruneisen_parameter": -1.1, "slope_cm-1_per_GPa": -1.0, "kinetic_energy_and_motion": "Zn 66%, Se 19%"}, {"frequency_cm-1": 188, "symmetry": "A1", "allowed_in": "Raman and infrared", "gruneisen_parameter": 0.77, "slope_cm-1_per_GPa": 2.0, "kinetic_energy_and_motion": "Zn 92%"}, {"frequency_cm-1": 210, "symmetry": "A1", "allowed_in": "Raman and infrared", "gruneisen_parameter": 1.71, "slope_cm-1_per_GPa": 5.1, "kinetic_energy_and_motion": "Se 59%, Zn 41%; stretches Zn–Se"}, {"frequency_cm-1": 217, "symmetry": "E", "allowed_in": "Raman and infrared", "gruneisen_parameter": 1.63, "slope_cm-1_per_GPa": 5.0, "kinetic_energy_and_motion": "Zn 52%, Se 47%; stretches Zn–Se"}, {"frequency_cm-1": 260, "symmetry": "E", "allowed_in": "Raman and infrared", "gruneisen_parameter": 2.04, "slope_cm-1_per_GPa": 7.5, "kinetic_energy_and_motion": "S 72%, Zn 27%; stretches Zn–S"}, {"frequency_cm-1": 301, "symmetry": "A1", "allowed_in": "Raman and infrared", "gruneisen_parameter": 1.48, "slope_cm-1_per_GPa": 6.3, "kinetic_energy_and_motion": "S 82%; stretches Zn–S"}], "bulk_modulus_GPa": 71, "percent_change_of_axes_for_1_percent_of_volume": {"a": 0.34, "c": 0.33}}, "structure": {"cell": {"a": 3.908, "c": 19.163}, "sites": [["Zn", "3a", 0, 0, 0], ["Zn", "3a", 0, 0, 0.4926], ["Se", "3a", 0, 0, 0.6207], ["S", "3a", 0, 0, 0.1216]], "relaxed_in": "r²SCAN", "starting_structure": "a calculated one from the Materials Project"}, "ground_state": {"method": "r²SCAN", "program": "dft", "energy_above_hull_meV_per_atom": 13, "magnetic_order": "none"}, "notes_on_the_results": {"notes": ["A separate calculation of its harmonic spectrum, by frozen waves, found no imaginary mode at its own wavevectors."]}, "run_times": {"this_property": ["r²SCAN relaxation in a fixed cell, 5 runs (4 atoms, 500 k-points): from 7 s (1 step) to 18 s (4 steps) on 4 vCPUs, summing to 60 s.", "r²SCAN DFPT Γ-point phonons with their ground state, 3 runs (4 atoms, 196 k-points): 18 to 21 s each on 4 vCPUs (AMD EPYC), summing to 59 s.", "Together these used 7.9 vCPU-minutes."]}}